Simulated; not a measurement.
{"formula": "TlDySe2", "space_group": "R-3m", "property": "quasiparticle band gap", "method": {"name": "G₀W₀ from r²SCAN, without phonons or spin–orbit coupling, but for the values that name the coupling", "program": "our DFT code", "known_error": "In our tests on nine simple compounds of Tl, Pb or Bi, G₀W₀ from r²SCAN was 0.3 eV too wide on average with spin–orbit coupling."}, "notes": ["The 4f electrons of Dy are held in the core, so this is the gap between the other bands, and any 4f level inside it is missed. There is no harder PAW file with that core, so every run has the usual one for Dy.", "Spin–orbit coupling on Tl can narrow the gap by tenths of an eV or more where its p or d states form a band edge, above all a degenerate one.", "The quasiparticles' weights and the gaps between the same states are interpolated between the mesh's points, where other states can leak into them, and so are only rough.", "Our DFT code gives the quasiparticle levels, and our own scripts extrapolate them in plane waves and k-points and interpolate them onto a denser mesh of k-points.", "Coordinates of k are in the reciprocal axes of the conventional cell.", "The remaining notes are on the crystal's structure and ground state.", "Dy is calculated as trivalent, with its 4f electrons held in the core, so their moment and levels are left out. Its PAW file is pslibrary's, regenerated with an added f projector that was set by agreement with VASP.", "The ground state's values with spin–orbit coupling are our DFT code's without it, plus the changes that VASP finds in r²SCAN, since our DFT code can't add it with our PAW files that hold 4f electrons in the core."], "caution": "Some of these results are doubtful; see the notes after them.", "structure": {"cell": {"a": 4.127, "c": 23.085}, "sites": [["Tl", "3a", 0, 0, 0], ["Dy", "3b", 0, 0, 0.5], ["Se", "6c", 0, 0, 0.2353]], "relaxed_in": "r²SCAN+rVV10", "starting_structure": "a calculated one from the Materials Project"}, "values": {"band_gap_eV": 2.31, "gap_type": "indirect", "valence_top_at": "zone-boundary point k = (0, 0, 1.5)", "conduction_bottom_at": "zone-boundary point k = (0, 0.5, 1)", "least_direct_gap_eV": 3.19, "least_direct_gap_at": "zone-boundary point k = (0, 0, 1.5)", "numerical_error_eV": 0.08, "quasiparticle_weight_at_valence_top": 0.79, "quasiparticle_weight_at_conduction_bottom": 0.81, "gap_between_the_same_states_in_r²SCAN_eV": 1.57, "gap_between_the_same_states_with_bare_exchange_eV": 5.9, "band_gap_with_spin_orbit_eV": 2.22, "least_direct_gap_with_spin_orbit_eV": 3.02}, "ground_state": {"method": "r²SCAN+rVV10", "program": "our DFT code", "energy_above_hull_meV_per_atom": 0, "band_gap_eV": 1.43, "band_gap_with_spin_orbit_eV": 1.34, "magnetic_order_without_4f_moments": "none"}, "notes_on_the_results": {"notes": ["G₀W₀ starts from r²SCAN without rVV10, whose gap on this structure is 1.46 eV.", "In r²SCAN, G₀W₀'s two edge states come out about 0.1 eV farther apart than r²SCAN's own band edges, either because they are other states or because their levels are interpolated.", "On 108 k-points, with the screening and the empty bands cut off at 100 eV, G₀W₀'s gap is an unconverged 1.98 eV. Extrapolating the mesh, from 64 and 108 points, changes that by +0.04 eV. Extrapolating the basis, by runs with harder PAW files and cutoffs of up to 400 eV on a coarser mesh, and by a remainder that is fitted to higher cutoffs in small cells, changes it by +0.29 eV. An edge lies between the mesh's points, where the correction is interpolated. The numerical error is about ±0.08 eV, mostly from the basis.", "The gap with spin–orbit coupling is G₀W₀'s, less the 0.09 eV that the coupling takes from the gap in VASP's r²SCAN on this structure. That is only an estimate. The least direct gap with it is estimated in the same way. The coupling can't be added in our DFT code, since our PAW files with 4f electrons in the core are only scalar-relativistic."]}, "run_times": {"this_property": ["Our DFT code, G₀W₀@r²SCAN quasiparticle energies with their ground state, 6 runs (4 atoms): from 4 s (4 k-points, 286 bands, 100 eV screening cutoff) to 24 s (4 k-points, 2,094 bands, 400 eV screening cutoff) on 4 vCPUs (AMD EPYC), summing to 66 s.", "Our DFT code, r²SCAN+rVV10 single point with band energies (4 atoms, 100 k-points, bands at 22 k-points): 11 s on 4 vCPUs (Intel Xeon).", "Together these used 5.1 vCPU-minutes."]}}